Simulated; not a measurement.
{"formula": "Si", "crystal": "Si", "space_group": "Fd-3m", "property": "how much a point defect lowers the lattice thermal conductivity", "of": {"defect": "N on Si's site", "site": "8a (0.125, 0.125, 0.125)", "charge": 0, "unpaired_electrons": 1, "guest's_distance_from_that_site_in_r²SCAN_Å": 0.59, "masses_amu": {"N": 14.0, "Si": 28.1}, "1e20_per_cm3_as_percent_of_the_atoms": 0.2}, "series": ["Defects on Si's site in Si, at a charge of 0, as scatterers of heat", "N on Si's site in Si, at each charge, as a scatterer of heat", "N on Si's site in different crystals, at a charge of 0, as a scatterer of heat"], "method": {"programs": "VASP 6.6.1 for the forces, phono3py 4.13 for three-phonon scattering and the Boltzmann equation, FourPhonon 1.3 for four-phonon scattering, and our own scripts for the sum over the three lowest branches, isotope scattering (by Tamura's formula), relaxations, force constants and T-matrix", "steps": ["The defect's spin and starting structure were taken from a separate search of ours in VASP, among several structures.", "It was relaxed in r²SCAN in supercells of 64 and 216 sites, and from r²SCAN's structure in HSE06 and in PBEsol in 64, each at that method's own lattice constants, with its spin held. Since one k-point can distort a defect in the small supercell, r²SCAN relaxed it there with 4 symmetric ones, and the force that one alone then leaves was taken out of the other two methods' relaxations. Its distances and stretching constants are given for the large supercell in r²SCAN, and for the small one in the other two. ", "In each of those, force constants were calculated for the guest and its first neighbours, and for any far-moved or spin-bearing atoms and their neighbours, by moves of ±0.02 Å, with symmetry used for equivalent atoms. HSE06 and PBEsol take the change from the small supercell to the large one from r²SCAN. Further out, to about 11 Å, the change in the force constants comes from the defect's strain and the pure crystal's third-order constants.", "Each phonon's rate of scattering is the T-matrix's, which holds to all orders for one defect in an endless crystal (after Mingo and others, 2010). It's averaged over the defect's orientations, multiplied by the concentration, and added to the phonon's other rates. A rate that is given for a frequency is a weighted mean over the phonons within about 12% of it, each scaled to it as the fourth power (or within about 20% and as the square, for the pure crystal's). So near a sharp resonance it can be far from the rate at that very frequency. Mass and bonds interfere, so their separate parts don't add up to the whole. A resonance here is a frequency at which one scattering channel's phase shift rises through an odd multiple of π/2, where that channel scatters as strongly as it can. It may be sharp or very broad, and is counted only if the shift goes on by at least 0.1π before it falls back. The shifts are found with the crystal's spectrum smoothed over about 0.2% of its highest frequency, so a resonance that needs a sharper feature of that spectrum, such as a flat band's edge, isn't counted. In 200 tests on coarser grids of frequencies and wavevectors, 96% gave the same result within 3%. In the others the lowest resonance moved by up to 60%, or was found on only one grid.", "The pure crystal was relaxed in each method, at 0 K and with no thermal expansion. HSE06's was relaxed in r²SCAN with the hybrid's change in the forces and stress added, as found in a supercell of 64 atoms.", "Its harmonic force constants come from moving each atom by ±0.02 Å, in r²SCAN in a supercell of 216 atoms. HSE06's and PBEsol's are those, plus the method's own difference from r²SCAN in 64 atoms. Each supercell has one k-point, away from Γ, and a cutoff of 420 eV.", "Its third- and fourth-order constants were fitted to the forces in small, randomly shaken supercells, in r²SCAN and in PBEsol. HSE06 has no fit of its own. It takes r²SCAN's, with the third order multiplied by 1.02, the ratio of the two methods' cubic forces in one shaken supercell.", "The conductivity is the lattice's alone, with three-phonon, four-phonon and natural isotope scattering, and is a mean over directions unless one is named. Relaxation times were summed over a mesh of 29,791 wavevectors, except in the three lowest branches, which our own script summed over 6,000 distinct ones that crowd towards Γ. There the three- and four-phonon rates are interpolated, with the three-phonon ones near Γ calculated on meshes two and four times as fine. For longer waves than were calculated, both are taken to fall as the square of the frequency. What the full solution of the Boltzmann equation adds to the relaxation times' result was taken from a mesh of 9,261 wavevectors, and the tunnelling between branches was added."], "known_error": "This method missed our pass mark against measurements at 300 K. For 11 impurities that give few free carriers, r²SCAN's added thermal resistivity is typically off by a factor of 1.6, either way, where the mark was 1.5. The worst three are off by 2.5 to 3, and the conductivity itself typically by 22%. Of 21 pairs of their samples that differ clearly, 15 are in the right order. A twelfth impurity gave no result. The change in the force constants is cut off beyond the nearest atoms, in every method alike. Against r²SCAN's own forces for a frozen sound wave, on ten dopants, that put the bonds' part of the scattering off by about 10% in the middle of the acoustic band, and by a typical factor of 1.5 (2.7 at worst) at the lowest frequencies tested, either way. Against published calculations of 12 defects, r²SCAN's added resistivity is within 40% for nine. For three shallow dopants it's about two to four times smaller than theirs, which we haven't explained."}, "results": {"r²SCAN": {"mean_conductivity_at_300_K_W_per_m_K": {"pure": 159, "1e17 per cm³": 159, "1e18 per cm³": 156, "1e19 per cm³": 140, "1e20 per cm³": 83.7, "1e21 per cm³": 31.4}, "defects_per_cm3_that_lower_it_by": {"a tenth": 7.9e+18, "half": 1.2e+20}, "with_1e20_defects_per_cm3": {"fall_at_300_K_percent": 47, "added_thermal_resistivity_at_300_K_m_K_per_kW": 5.6, "conductivity_at_300_K_with_part_of_the_scattering_W_per_m_K": {"the change of mass alone": 143, "the change of the bonds alone": 82.3}, "other_conductivities_W_per_m_K": {"at 200 K": {"pure": 285, "with_defects": 125}, "at 400 K": {"pure": 110, "with_defects": 65.0}, "at 600 K": {"pure": 67.1, "with_defects": 45.4}, "with boundaries that limit free paths to 20 nm, at 300 K": {"pure": 17.9, "with_defects": 13.0}, "with boundaries that limit free paths to 100 nm, at 300 K": {"pure": 46.2, "with_defects": 24.9}, "with boundaries that limit free paths to 1000 nm, at 300 K": {"pure": 95.0, "with_defects": 42.9}}, "below_which_half_of_the_heat_is_carried_by_relaxation_times_at_300_K": {"frequency_THz": {"pure": 3.1}, "free_path_nm": {"pure": 370}}, "mean_scattering_rates_of_phonons_at_300_K_per_ns": {"1 THz": {"by_the_defects": 0.13, "by_their_mass_alone": 0.0065, "by_their_bonds_alone": 0.12, "in_the_pure_crystal": 0.95}, "1.5 THz": {"by_the_defects": 0.7, "by_their_mass_alone": 0.034, "by_their_bonds_alone": 0.7, "in_the_pure_crystal": 2.5}, "2 THz": {"by_the_defects": 2.6, "by_their_mass_alone": 0.11, "by_their_bonds_alone": 2.7, "in_the_pure_crystal": 5.5}, "3 THz": {"by_the_defects": 29, "by_their_mass_alone": 0.75, "by_their_bonds_alone": 34, "in_the_pure_crystal": 14}, "4 THz": {"by_the_defects": 86, "by_their_mass_alone": 4.6, "by_their_bonds_alone": 91, "in_the_pure_crystal": 41}, "6 THz": {"by_the_defects": 130, "by_their_mass_alone": 17, "by_their_bonds_alone": 120, "in_the_pure_crystal": 53}}}, "lowest_resonance": {"frequency_THz": 7.0}, "the_guest's_neighbours": [{"to": "3 Si", "distance_Å": 1.84, "stretching_constant_eV_per_Å2": 8.4}, {"to": "1 Si", "distance_Å": 3.13, "stretching_constant_eV_per_Å2": 0.1}], "Si's_neighbours_in_the_pure_crystal": [{"to": "4 Si", "distance_Å": 2.36, "stretching_constant_eV_per_Å2": 7.8}], "principal_stiffnesses_against_moving_that_atom_alone_eV_per_Å2": {"N": [5.2, 18.4, 18.4], "Si in the pure crystal": [13.8, 13.8, 13.8]}}, "HSE06": {"mean_conductivity_at_300_K_W_per_m_K": {"pure": 167, "1e17 per cm³": 167, "1e18 per cm³": 165, "1e19 per cm³": 146, "1e20 per cm³": 87.3, "1e21 per cm³": 32.5}, "defects_per_cm3_that_lower_it_by": {"a tenth": 7.4e+18, "half": 1.1e+20}, "with_1e20_defects_per_cm3": {"fall_at_300_K_percent": 48, "added_thermal_resistivity_at_300_K_m_K_per_kW": 5.5, "conductivity_at_300_K_with_part_of_the_scattering_W_per_m_K": {"the change of mass alone": 152, "the change of the bonds alone": 85.9}, "other_conductivities_W_per_m_K": {"at 200 K": {"pure": 302, "with_defects": 131}, "at 400 K": {"pure": 116, "with_defects": 67.8}, "at 600 K": {"pure": 70.9, "with_defects": 47.5}, "with boundaries that limit free paths to 20 nm, at 300 K": {"pure": 18.1, "with_defects": 13.1}, "with boundaries that limit free paths to 100 nm, at 300 K": {"pure": 46.6, "with_defects": 25.0}, "with boundaries that limit free paths to 1000 nm, at 300 K": {"pure": 97.0, "with_defects": 43.1}}, "below_which_half_of_the_heat_is_carried_by_relaxation_times_at_300_K": {"frequency_THz": {"pure": 3.0}, "free_path_nm": {"pure": 440}}, "mean_scattering_rates_of_phonons_at_300_K_per_ns": {"1 THz": {"by_the_defects": 0.13, "by_their_mass_alone": 0.0064, "by_their_bonds_alone": 0.12, "in_the_pure_crystal": 0.88}, "1.5 THz": {"by_the_defects": 0.71, "by_their_mass_alone": 0.033, "by_their_bonds_alone": 0.71, "in_the_pure_crystal": 2.3}, "2 THz": {"by_the_defects": 2.7, "by_their_mass_alone": 0.11, "by_their_bonds_alone": 2.8, "in_the_pure_crystal": 5.0}, "3 THz": {"by_the_defects": 32, "by_their_mass_alone": 0.75, "by_their_bonds_alone": 36, "in_the_pure_crystal": 13}, "4 THz": {"by_the_defects": 91, "by_their_mass_alone": 4.6, "by_their_bonds_alone": 95, "in_the_pure_crystal": 39}, "6 THz": {"by_the_defects": 130, "by_their_mass_alone": 17, "by_their_bonds_alone": 130, "in_the_pure_crystal": 56}}}, "lowest_resonance": {"frequency_THz": 4.3}, "the_guest's_neighbours": [{"to": "3 Si", "distance_Å": 1.85}, {"to": "1 Si", "distance_Å": 3.12}], "Si's_neighbours_in_the_pure_crystal": [{"to": "4 Si", "distance_Å": 2.35, "stretching_constant_eV_per_Å2": 8.1}], "principal_stiffnesses_against_moving_that_atom_alone_eV_per_Å2": {"N": [5.4, 19.6, 19.6], "Si in the pure crystal": [14.3, 14.3, 14.3]}}, "PBEsol": {"mean_conductivity_at_300_K_W_per_m_K": {"pure": 127, "1e17 per cm³": 127, "1e18 per cm³": 125, "1e19 per cm³": 110, "1e20 per cm³": 65.0, "1e21 per cm³": 23.3}, "defects_per_cm3_that_lower_it_by": {"a tenth": 6.5e+18, "half": 1.1e+20}, "with_1e20_defects_per_cm3": {"fall_at_300_K_percent": 49, "added_thermal_resistivity_at_300_K_m_K_per_kW": 7.5, "conductivity_at_300_K_with_part_of_the_scattering_W_per_m_K": {"the change of mass alone": 118, "the change of the bonds alone": 64.3}, "other_conductivities_W_per_m_K": {"at 200 K": {"pure": 231, "with_defects": 94.9}, "at 400 K": {"pure": 87.3, "with_defects": 50.6}, "at 600 K": {"pure": 52.9, "with_defects": 35.4}, "with boundaries that limit free paths to 20 nm, at 300 K": {"pure": 15.3, "with_defects": 11.1}, "with boundaries that limit free paths to 100 nm, at 300 K": {"pure": 36.2, "with_defects": 20.0}, "with boundaries that limit free paths to 1000 nm, at 300 K": {"pure": 73.1, "with_defects": 33.0}}, "below_which_half_of_the_heat_is_carried_by_relaxation_times_at_300_K": {"frequency_THz": {"pure": 2.6}, "free_path_nm": {"pure": 540}}, "mean_scattering_rates_of_phonons_at_300_K_per_ns": {"1 THz": {"by_the_defects": 0.25, "by_their_mass_alone": 0.008, "by_their_bonds_alone": 0.25, "in_the_pure_crystal": 1.1}, "1.5 THz": {"by_the_defects": 1.5, "by_their_mass_alone": 0.042, "by_their_bonds_alone": 1.5, "in_the_pure_crystal": 2.8}, "2 THz": {"by_the_defects": 6.1, "by_their_mass_alone": 0.14, "by_their_bonds_alone": 6.6, "in_the_pure_crystal": 6.3}, "3 THz": {"by_the_defects": 87, "by_their_mass_alone": 1.4, "by_their_bonds_alone": 100, "in_the_pure_crystal": 21}, "4 THz": {"by_the_defects": 100, "by_their_mass_alone": 7.8, "by_their_bonds_alone": 100, "in_the_pure_crystal": 66}, "6 THz": {"by_the_defects": 120, "by_their_mass_alone": 22, "by_their_bonds_alone": 130, "in_the_pure_crystal": 84}}}, "lowest_resonance": {"frequency_THz": 3.4}, "the_guest's_neighbours": [{"to": "3 Si", "distance_Å": 1.86}, {"to": "1 Si", "distance_Å": 3.02}], "Si's_neighbours_in_the_pure_crystal": [{"to": "4 Si", "distance_Å": 2.35, "stretching_constant_eV_per_Å2": 7.7}], "principal_stiffnesses_against_moving_that_atom_alone_eV_per_Å2": {"N": [3.6, 17.7, 17.7], "Si in the pure crystal": [13.1, 13.1, 13.1]}}}, "agreement": "At 300 K, 1e20 of these defects per cm³ lower the mean conductivity by 47% in r²SCAN, 48% in HSE06 and 49% in PBEsol. So the methods roughly agree on the added resistivity, whose largest value is 1.37 times the smallest. Beside that of the Si that it replaces, the guest's mean stiffness is 1% higher in r²SCAN, 5% higher in HSE06 and 1% lower in PBEsol. In every method the change of the bonds alone scatters more than that of mass. The lowest resonance is at 7.0 THz in r²SCAN, 4.3 THz in HSE06 and 3.4 THz in PBEsol.", "structure": {"host": {"cell_in_Å": {"r²SCAN": {"a": 5.44}, "HSE06": {"a": 5.432}, "PBEsol": {"a": 5.436}}, "sites_in_r²SCAN": [["Si", "8a", 0.125, 0.125, 0.125]], "origin_choice": 2, "starting_structure": "a measured one from the Crystallography Open Database"}, "the_guest's_place_in_r²SCAN_as_fractions_of_the_cell": [0.187, 0.063, 0.063], "nearby_atoms_in_r²SCAN_in_Å_from_the_guest_with_x_along_a_and_y_in_the_plane_of_a_and_b": [["N", 0.0, 0.0, 0.0], ["Si", 0.88, -0.88, 1.36], ["Si", 0.88, 1.36, -0.88], ["Si", -1.36, -0.88, -0.88], ["Si", -1.81, 1.81, 1.81], ["Si", -0.3, -2.38, -2.38], ["Si", 2.38, 0.3, -2.38], ["Si", 2.38, -2.38, 0.3], ["Si", -2.93, -2.27, 0.35], ["Si", 2.27, 2.93, 0.35], ["Si", -0.35, 2.93, -2.27], ["Si", -2.93, 0.35, -2.27], ["Si", -0.35, -2.27, 2.93], ["Si", 2.27, 0.35, 2.93], ["Si", 3.77, -1.05, -1.05], ["Si", 1.05, -3.77, -1.05], ["Si", 1.05, -1.05, -3.77]]}, "notes": {"on all the methods": ["These values are for this defect alone, spread at random, with no clusters or precipitates. The higher concentrations may be far more than the crystal can dissolve.", "Scattering by the defect's spin, or by its hopping between equivalent distortions, is left out.", "In r²SCAN the guest has moved 0.6 Å off the site of the Si that it replaces, so it isn't a plain substitution.", "Spin–orbit coupling is left out.", "In r²SCAN, the added resistivity at 1e20 per cm³ changes by 2.2% without the finest mesh of wavevectors, by relaxation times.", "In the small supercell, one k-point leaves a force of up to 0.12 eV/Å in r²SCAN on the structure that was relaxed with several. So the defect feels its periodic images strongly there, and the other methods' differences from r²SCAN are less sure.", "The pure crystal's own force constants and scattering rates were calculated once beforehand, in 83 core-hours, which the runs below leave out."], "on PBEsol": ["Its highest filled level lies only 0.35 eV below the lowest empty one of that spin. The force constants are sensitive to that gap, and phonons may also scatter by exciting the electrons, which is left out."]}, "run_times": ["r²SCAN relaxation in VASP, 2 runs (64 to 216 atoms): 1,177 to 1,414 s each on 32 vCPUs (AMD EPYC).", "r²SCAN relaxation in VASP (64 atoms): 104 s on 16 vCPUs (AMD EPYC).", "r²SCAN force constants in VASP (64 atoms): 1,624 s on 16 vCPUs (AMD EPYC).", "the change in the force constants, and the supercell's stability, 4 runs: 1 to 3 s each on 4 vCPUs (AMD EPYC).", "r²SCAN force constants in VASP, 6 runs (216 atoms): 1,786 to 4,556 s each on 32 vCPUs (AMD EPYC, Intel Xeon).", "the T-matrix, and the Boltzmann equation in phono3py, 3 runs: 272 to 297 s each on 16 vCPUs (Intel Xeon).", "the scattering's phase shifts, for any resonances, 3 runs: 83 to 103 s each on 16 vCPUs (AMD EPYC).", "HSE06 relaxation in VASP (64 atoms): 642 s on 16 vCPUs (AMD EPYC).", "HSE06 single point, with the orbitals' phases, in VASP (64 atoms): 369 s on 16 vCPUs (Intel Xeon).", "HSE06 force constants in VASP, 6 runs (64 atoms): 923 to 1,169 s each on 16 vCPUs (AMD EPYC, Intel Xeon).", "PBEsol relaxation in VASP (64 atoms): 145 s on 16 vCPUs (AMD EPYC).", "PBEsol force constants in VASP (64 atoms): 731 s on 16 vCPUs (AMD EPYC)."]}